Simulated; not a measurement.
{"material": "amorphous SiO₂/largely crystalline HfO₂ with an oxide layer of 50% Ge and 50% Li, at 3.6×10¹⁴ cations/cm²", "family": "thinner and thicker dipole layers between amorphous silica and largely crystalline hafnia", "design": {"dopant": "Li", "codopant": "Ge", "share": 50, "cations": 4}, "added_cations_1e14_per_cm2": {"Ge": 1.81, "Li": 1.81}, "method": "Learned potentials made this structure. NEP89 quenched the two films, and PET-MAD relaxed them, and then, with every mass set to 25 u, melted the middle of the stack at 5000 K, held it at 3200 K for 4.5 ps, cooled it to 1400 K in 9 ps and then to 100 K, and relaxed it. r²SCAN at 500 eV (PAW, Γ point, dipole correction) then relaxed it for up to 12 steps, towards 0.12 eV/Å. Atoms tagged 0 stayed where the potentials put them, and those tagged 2 moved as one body. The undoped stacks' and crystalline oxides' values were calculated beforehand in the DFT code, with the same PAW files. A threshold shift is the vacuum step of a blank, which is the same stack with a layer of HfO₂, less this stack's. The blank's layer has as many cations as this one. What HSE06 adds to the blank is taken from a blank with eight. No cell was tested for whether bonds still join the silica to the hafnia.", "check_against_measurements": "At this dose the method failed its check. With La, Al and Y, mean shifts from the blank were 0.165 V off, where predicting no shift gives 0.166, though the three came out in the measured order. From the stack with no layer, which wasn't the check's zero, they were 0.05 V off. The measured values were interpolated or scaled from other doses, and the other elements and quantities are unchecked at this one. No measured shift was compared for Ge. No measured shift was compared for Li.", "limits": "There is no silicon channel, gate metal or fixed charge, and the layer was put at the interface by hand. The potentials have no explicit long-range electrostatics. PET-MAD's energies favour large dipoles more than r²SCAN's do, so it probably exaggerates differences between layers. The slab's free faces can set its gap. The melt's height is fixed by an assumed volume for each oxide, which the added thickness mostly repeats.", "note": "This is one small glass. Its step scatters from glass to glass by 0.6 to 1.2 V, depending on the layer, so only the mean of many is a prediction. A state's shares are as the DFT code divides it among the atoms, and another division would give other shares.", "zero_of_the_shifts": "The blank only adds HfO₂ to HfO₂, which should shift nothing, yet its vacuum step lies 0.21 ± 0.05 V from that of the stack with no layer, for an unknown cause. So the zero of these shifts is unsure by about that much, and those from the blank were mostly more negative than the measured ones.", "threshold_shift_of_all_cells_V": {"mean": -0.476, "standard_error": 0.076, "cells": 126, "mean_from_the_stack_with_no_layer": -0.257}, "r2SCAN": {"vacuum_step_hafnia_less_silica_eV": -0.96, "slab_gap_eV": 2.51, "highest_filled_state_shares": {"Si": 0.04, "O": 0.93, "Hf": 0.0, "Li": 0.02, "Ge": 0.0}, "lowest_empty_state_shares": {"Si": 0.0, "O": 0.39, "Hf": 0.61, "Li": 0.0, "Ge": 0.0}, "threshold_shift_V": 0.462, "largest_force_left_eV_per_angstrom": 0.11, "dopants": {"Ge": {"effective_coordination_number": 4.31, "oxygen_bond_angstrom": 1.785, "share_of_its_oxygens_on_Si": 0.78, "share_of_its_oxygens_on_Hf": 0.44}, "Li": {"effective_coordination_number": 2.99, "oxygen_bond_angstrom": 1.878, "share_of_its_oxygens_on_Si": 1.0, "share_of_its_oxygens_on_Hf": 0.14}}, "Si_O_Si_bridges": 39, "oxygens_on_one_Si": 19, "O_O_bonds": 0}, "structure_from_the_learned_potentials": {"cell_angstrom": [10.5, 10.5, 28.0], "elements": "Si O O Si Si Si Si O O Si Si O Si O O O O O O Si O O Si O O O O Si O Si O Si O O O O O O Si O O O Si O Si O Si Si O Si O Si Si O O Si O O O O O O O Si O Si O O O O O O O O O O Hf O O O O O O Hf Hf O Hf Hf Hf Hf O Hf O O Hf Hf Hf O O O O O O Hf Hf O O O O O O O Hf O O Hf O O O O O Hf O Hf O O O O O O O Hf O Hf O Hf Hf O O O Hf O Hf Hf O O Li Ge Ge O Li O O", "tags": "111001111100101010001101100110101000101010111000011100101001101101110101111211211211111112111211211121221121112122111221211122121221121121112211111111111", "positions_angstrom": [[2.769, 10.204, 14.756], [6.753, 0.329, 13.579], [3.047, 8.195, 11.101], [3.596, 3.694, 6.469], [5.059, 10.08, 8.289], [8.06, 2.496, 11.85], [2.493, 6.907, 11.887], [3.504, 3.024, 16.134], [9.218, 2.977, 12.87], [3.879, 9.576, 11.203], [6.963, 6.134, 8.056], [6.933, 4.547, 8.347], [1.27, 0.052, 12.241], [4.485, 0.013, 5.078], [4.849, 8.745, 17.293], [4.47, 0.942, 7.593], [3.757, 8.952, 14.62], [0.477, 1.61, 7.736], [4.698, 9.013, 7.141], [1.615, 8.083, 6.928], [3.981, 2.666, 12.126], [10.329, 5.8, 9.242], [4.222, 6.594, 6.422], [0.245, 4.158, 11.251], [8.115, 3.56, 10.551], [10.227, 4.294, 7.078], [6.672, 10.283, 8.455], [4.996, 5.551, 13.104], [1.458, 10.068, 13.794], [5.058, 1.201, 6.075], [0.126, 9.456, 11.801], [3.952, 9.093, 5.677], [10.12, 0.183, 9.572], [4.401, 7.62, 5.141], [2.312, 8.982, 5.718], [0.42, 6.954, 6.855], [1.126, 7.119, 12.744], [8.428, 6.353, 7.354], [5.356, 3.228, 11.543], [5.656, 6.439, 7.164], [2.668, 0.137, 11.478], [4.059, 3.789, 8.016], [6.554, 9.299, 12.875], [5.035, 9.818, 12.27], [7.165, 3.254, 9.235], [4.502, 2.638, 5.625], [7.608, 0.792, 7.556], [0.862, 3.185, 7.553], [8.03, 2.126, 8.428], [7.636, 7.577, 10.777], [0.821, 0.768, 18.503], [1.016, 4.924, 10.022], [9.959, 5.845, 7.594], [2.048, 3.235, 6.453], [8.419, 8.773, 10.016], [10.395, 0.1, 7.99], [7.002, 6.74, 9.551], [1.39, 3.783, 8.98], [3.802, 5.15, 5.82], [4.39, 9.876, 9.699], [6.44, 8.026, 11.724], [8.996, 0.065, 7.127], [1.391, 3.39, 13.488], [6.869, 0.943, 15.031], [0.916, 9.347, 7.729], [0.281, 3.013, 12.421], [5.762, 2.749, 10.001], [5.225, 4.838, 11.653], [6.688, 1.162, 6.24], [2.176, 5.799, 10.707], [2.917, 7.122, 7.337], [8.784, 6.76, 11.695], [6.177, 10.316, 16.067], [6.304, 1.833, 18.124], [8.77, 4.503, 15.6], [6.651, 0.308, 22.922], [3.22, 2.913, 13.97], [9.442, 2.626, 17.911], [8.581, 6.085, 21.281], [7.509, 7.299, 16.976], [6.369, 4.928, 17.038], [9.845, 4.044, 20.54], [5.113, 6.779, 15.859], [9.829, 0.721, 16.77], [5.423, 3.19, 16.9], [6.476, 5.742, 13.685], [9.574, 7.737, 17.054], [5.639, 6.8, 18.013], [0.032, 2.429, 19.577], [5.179, 5.885, 21.791], [10.182, 5.771, 17.824], [5.491, 2.342, 20.032], [8.364, 1.18, 15.579], [3.491, 9.476, 21.749], [6.609, 10.215, 18.114], [10.225, 6.01, 19.922], [7.518, 7.663, 20.575], [2.392, 10.37, 16.339], [0.773, 2.06, 16.103], [6.051, 2.332, 15.271], [6.563, 4.886, 22.765], [6.434, 8.375, 14.265], [0.283, 7.586, 21.045], [5.411, 9.927, 21.731], [3.186, 5.674, 16.05], [6.409, 8.468, 19.097], [7.325, 2.751, 20.832], [6.088, 6.127, 19.933], [8.599, 10.152, 18.21], [4.035, 2.737, 18.595], [1.903, 2.548, 20.666], [1.457, 3.456, 18.266], [2.655, 0.62, 20.494], [5.977, 7.955, 21.901], [3.757, 6.576, 12.868], [2.382, 1.74, 17.365], [3.34, 0.228, 18.694], [6.296, 0.34, 20.114], [4.537, 4.172, 20.768], [4.229, 4.664, 14.313], [3.424, 6.616, 22.293], [2.88, 4.25, 19.569], [3.403, 7.811, 19.369], [9.769, 7.801, 13.119], [8.46, 9.342, 21.192], [9.804, 0.876, 20.636], [2.435, 7.413, 16.453], [8.816, 2.472, 22.871], [9.02, 7.63, 19.15], [1.752, 5.711, 20.259], [4.371, 1.362, 21.318], [2.622, 8.804, 17.806], [0.589, 1.488, 11.974], [8.093, 1.0, 21.752], [1.454, 4.888, 15.736], [10.104, 9.39, 19.906], [8.217, 4.127, 21.966], [0.686, 8.48, 18.327], [3.862, 5.359, 17.95], [10.07, 9.375, 16.073], [2.374, 7.744, 21.049], [1.37, 9.675, 20.797], [10.38, 4.05, 16.621], [7.432, 5.915, 15.403], [9.187, 7.088, 14.907], [6.608, 2.768, 12.474], [4.103, 2.367, 8.959], [5.22, 8.591, 15.511], [9.145, 10.076, 10.91], [3.508, 1.038, 14.33], [9.077, 5.132, 10.853], [8.352, 9.256, 12.623], [8.217, 1.023, 11.254]]}, "structure_after_r2SCAN": {"cell_angstrom": [10.5, 10.5, 28.0], "elements": "Si O O Si Si Si Si O O Si Si O Si O O O O O O Si O O Si O O O O Si O Si O Si O O O O O O Si O O O Si O Si O Si Si O Si O Si Si O O Si O O O O O O O Si O Si O O O O O O O O O O Hf O O O O O O Hf Hf O Hf Hf Hf Hf O Hf O O Hf Hf Hf O O O O O O Hf Hf O O O O O O O Hf O O Hf O O O O O Hf O Hf O O O O O O O Hf O Hf O Hf Hf O O O Hf O Hf Hf O O Li Ge Ge O Li O O", "tags": "111001111100101010001101100110101000101010111000011100101001101101110101111211211211111112111211211121221121112122111221211122121221121121112211111111111", "positions_angstrom": [[2.507, 10.213, 14.732], [6.525, 0.377, 13.524], [2.884, 8.225, 11.013], [3.596, 3.694, 6.469], [5.059, 10.08, 8.289], [8.068, 2.573, 11.864], [2.331, 6.967, 11.845], [3.169, 3.087, 16.074], [9.226, 3.024, 12.9], [3.739, 9.586, 11.157], [6.963, 6.134, 8.056], [6.933, 4.547, 8.347], [1.115, 0.096, 12.168], [4.485, 0.013, 5.078], [4.497, 8.811, 17.23], [4.47, 0.942, 7.593], [3.406, 8.898, 14.583], [0.477, 1.61, 7.736], [4.698, 9.013, 7.141], [1.615, 8.083, 6.928], [4.048, 2.53, 12.088], [10.301, 5.803, 9.241], [4.222, 6.594, 6.422], [0.223, 4.2, 11.262], [8.152, 3.595, 10.536], [10.227, 4.294, 7.078], [6.672, 10.283, 8.455], [4.793, 5.586, 13.059], [1.227, 10.179, 13.742], [5.058, 1.201, 6.075], [-0.05, 9.499, 11.791], [3.952, 9.093, 5.677], [10.061, 0.186, 9.556], [4.401, 7.62, 5.141], [2.312, 8.982, 5.718], [0.42, 6.954, 6.855], [0.966, 7.187, 12.698], [8.428, 6.353, 7.354], [5.353, 3.246, 11.524], [5.656, 6.439, 7.164], [2.521, 0.142, 11.419], [4.059, 3.789, 8.016], [6.371, 9.311, 12.87], [4.832, 9.781, 12.288], [7.186, 3.264, 9.235], [4.502, 2.638, 5.625], [7.608, 0.792, 7.556], [0.862, 3.185, 7.553], [8.03, 2.126, 8.428], [7.528, 7.608, 10.79], [0.462, 0.865, 18.444], [0.985, 4.924, 10.01], [9.959, 5.845, 7.594], [2.048, 3.235, 6.453], [8.291, 8.82, 10.032], [10.395, 0.1, 7.99], [6.97, 6.741, 9.55], [1.39, 3.783, 8.98], [3.802, 5.15, 5.82], [4.354, 9.899, 9.692], [6.294, 8.06, 11.687], [8.996, 0.065, 7.127], [1.454, 3.3, 13.442], [6.486, 1.028, 14.961], [0.916, 9.347, 7.729], [0.28, 3.036, 12.405], [5.791, 2.765, 9.998], [5.031, 4.831, 11.63], [6.688, 1.162, 6.24], [2.119, 5.821, 10.69], [2.917, 7.122, 7.337], [8.66, 6.804, 11.721], [5.806, 10.394, 15.996], [5.94, 1.908, 18.042], [8.43, 4.566, 15.552], [6.289, 0.399, 22.863], [3.293, 2.826, 13.912], [9.085, 2.731, 17.874], [8.219, 6.176, 21.223], [7.155, 7.399, 16.946], [6.04, 4.99, 16.995], [9.483, 4.135, 20.482], [4.795, 6.832, 15.806], [9.427, 0.84, 16.727], [5.073, 3.272, 16.848], [6.262, 5.816, 13.63], [9.22, 7.858, 17.007], [5.289, 6.877, 17.96], [-0.321, 2.522, 19.533], [4.817, 5.976, 21.733], [9.834, 5.874, 17.773], [5.125, 2.436, 19.978], [7.939, 1.341, 15.577], [3.129, 9.567, 21.691], [6.225, 10.286, 18.052], [9.862, 6.102, 19.872], [7.156, 7.754, 20.517], [2.064, 10.428, 16.287], [0.397, 2.144, 16.061], [5.584, 2.396, 15.135], [6.201, 4.977, 22.707], [6.185, 8.414, 14.271], [-0.079, 7.676, 20.987], [5.049, 10.018, 21.673], [2.833, 5.745, 15.947], [6.034, 8.557, 19.054], [6.963, 2.842, 20.773], [5.733, 6.205, 19.868], [8.219, 10.234, 18.148], [3.68, 2.821, 18.54], [1.541, 2.639, 20.608], [1.106, 3.542, 18.207], [2.293, 0.71, 20.436], [5.615, 8.046, 21.843], [3.588, 6.641, 12.832], [2.006, 1.826, 17.281], [2.984, 0.303, 18.646], [5.934, 0.431, 20.056], [4.175, 4.262, 20.71], [4.025, 4.715, 14.271], [3.062, 6.707, 22.235], [2.522, 4.349, 19.499], [3.051, 7.882, 19.316], [9.59, 7.877, 13.15], [8.098, 9.433, 21.134], [9.442, 0.967, 20.578], [2.082, 7.464, 16.428], [8.454, 2.563, 22.812], [8.662, 7.727, 19.104], [1.39, 5.802, 20.2], [4.009, 1.453, 21.259], [2.27, 8.875, 17.752], [0.48, 1.536, 11.844], [7.731, 1.091, 21.694], [1.087, 4.989, 15.66], [9.743, 9.48, 19.863], [7.855, 4.218, 21.908], [0.331, 8.582, 18.272], [3.498, 5.418, 17.857], [9.717, 9.504, 16.019], [2.013, 7.834, 20.991], [1.008, 9.766, 20.739], [10.036, 4.156, 16.579], [7.134, 6.011, 15.374], [8.924, 7.158, 14.927], [6.629, 2.915, 12.48], [4.118, 2.368, 8.962], [4.906, 8.634, 15.448], [9.033, 10.137, 10.866], [3.397, 0.959, 14.361], [9.056, 5.216, 10.849], [8.163, 9.261, 12.684], [8.146, 1.078, 11.29]]}, "run_times": ["melt and quench of 2 cells with the learned potential PET-MAD, 64 runs (153 atoms): 1,897 to 5,195 s each on 4 vCPUs (AMD EPYC, Intel Xeon).", "r²SCAN relaxation, 127 runs (153 atoms): 91 to 842 s each on 16 vCPUs (AMD EPYC, Intel Xeon).", "HSE06 single point, 4 runs (153 atoms): 380 to 517 s each on 16 vCPUs (AMD EPYC)."]}